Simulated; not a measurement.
{"material": "I4₁/amd Mo₂N(001) on P2₁/c XeF₃(11-1)", "family": "metals on semiconductors and insulators", "design": {"substrate": "XeF3", "film": "Mo2N", "fit": 1}, "method": "One abrupt interface between two stoichiometric slabs in vacuum, at 0 K, with the film strained to the substrate. Indices are on the axes of each space group's standard setting. Each crystal was relaxed beforehand in r²SCAN+rVV10 in VASP. The learned potential PET-MAD ranked its faces and endings, and with D3 chose the arrangement, and but for magnetic metals and some other magnets set the film's thinning and inner displacements and each slab's far face, which DFT holds as they are. r²SCAN+rVV10 in our DFT code (PAW, 480 eV, dipole correction) relaxed up to 6 Å on each side of the interface, and the same atoms of each slab alone, for up to three pairs of endings. The values are those of the pair with the highest work of separation less the cost of its two cuts, which is the potential's less what the bare slabs gain in DFT. Band edges are those of the unstrained bulk crystals in HSE06, plus any spin–orbit shift from r²SCAN in VASP, lined up by the atoms' potentials in each slab's middle, and followed to the interface along any field there.", "check_against_measurements": {"summary": "The barriers were compared with published measurements on 249 pairs, whatever face was measured and with a pair's two barriers related by its measured gap, and were 0.45 eV off for electrons and 0.53 for holes (root mean square), with the largest misses on wide gaps. Their differences between two substrates under one metal beat predicting none, though for electrons only narrowly without the gaps of over 5 eV, but those between two metals on one substrate didn't: they were 0.44 eV off against 0.38, though 70% of those measured at 0.2 eV or more had the right sign. The works were compared with those of 62 pairs, mostly from liquid drops on ceramics or glass and then raised by 28% (the median by which the solid metals' calculated surface energies exceed their liquids' measured surface tensions), and were 0.76 J/m² too high on average, most of all on nitrides, SiC and diamond, and their differences were worse than predicting none (1.04 against 0.54 J/m²). The dipole is unchecked. Where two metals' barriers were calculated to differ by 0.65 eV or more, the measured difference was typically a third of that, so a ranking of metals is the calculation's, and may not hold in real contacts. The 25 electron barriers that were calculated at 0.6 eV or less, with 1.5 eV or more for holes, were 0.5 eV too low on average. About a fifth of the library was added after this comparison: most of its magnets, ordered alloys and semimetals, every crystal of over 24 atoms, and those with Pr, Nd or a noble gas. Eleven electron barriers with those metals, seven of them Cr's, were then 0.77 eV off, or 0.43 without Cr on BN, which was 2.2 eV too low. Three more were stopped unfinished.", "properties": {"electron barrier": {"bar": "missed, with an error in a change of substrate of 0.63 eV, against a bar of 0.40 and 1.31 for predicting no change", "least_change_taken_as_resolved": "0.65 eV"}, "hole barrier": {"bar": "missed, with an error in a change of substrate of 0.80 eV, against a bar of 0.40 and 1.71 for predicting no change", "least_change_taken_as_resolved": "0.8 eV"}}, "failed": {"a barrier's change between two metals on one substrate": "an error of 0.44 eV, against a bar of 0.40 and 0.38 for predicting no change", "work of separation": "an error in a change of 1.04 J/m², against a bar of 0.45 and 0.54 for predicting no change"}}, "known_limit": "Against measurements of liquid metals on crystals with a gap, this method's works of separation did worse than predicting no change. They are those of ideal, clean faces, and can be many times the measured ones, above all on diamond, SiC and nitrides.", "warnings": ["Nothing tests how far the two crystals would react in time, or whether this interface could be grown. Other faces, endings or oxygen contents can give very different values."], "caution": "Some of these results are doubtful; see the notes after them.", "substrate": {"formula": "XeF3", "space_group": "P2_1/c", "lattice_lengths_A": [6.26, 7.213, 6.157], "face": "(11-1)", "cells_in_the_ending": 1, "outer_planes_before_relaxing": "F₂, F₄ at 0.8 Å, Xe₄ at 1.6 Å, F₄ at 2.4 Å", "on_the_relaxed_bare_face": "each element's outermost atom lies at a depth of 0.0 Å for F and 1.6 Å for Xe", "hse06_gap_eV": 4.23, "r2scan_rvv10_gap_without_spin_orbit_coupling_eV": 3.42, "spin_orbit_coupling_included": true, "bare_ionisation_energy_eV": 9.06, "bare_electron_affinity_eV": 4.83}, "film": {"formula": "Mo2N", "space_group": "I4_1/amd", "lattice_lengths_A": [4.255, 4.255, 7.913], "face": "(001)", "cells_in_the_ending": 1, "outer_planes_before_relaxing": "Mo₂N, Mo₂N at 2.1 Å", "on_the_relaxed_bare_face": "each element's outermost atom lies at a depth of 0.0 Å for N and 0.3 Å for Mo", "note": "The lattice lengths are the unstrained crystal's, and the bare levels the strained film's.", "bare_work_function_eV": 3.81}, "fit": "4 cells of Mo₂N(001) on 1 of XeF₃(11-1), with [010] along [101], in 73.0 Å² and 152 atoms; the film is strained by +1.2% and −0.4% in the plane and +0.7% along its normal", "values": {"electron_barrier_eV": 2.36, "hole_barrier_eV": 1.87, "work_of_separation_J_per_m2": 4.35, "shortest_distance_across_A": 1.87, "interface_dipole_eV": -3.38}, "standard_errors": {}, "definitions": {"electron_barrier_eV": "The substrate's conduction edge less the Fermi level.", "hole_barrier_eV": "The Fermi level less the substrate's valence edge.", "work_of_separation_J_per_m2": "The energy to part the interface into two relaxed slabs, with the film still strained.", "shortest_distance_across_A": "The shortest distance between an atom of the substrate and one of the film.", "interface_dipole_eV": "How far joining raises the film's levels against the substrate's, from where a common vacuum level puts them."}, "search": ["the learned potential PET-MAD, with D3's dispersion, relaxed 32 placings, and has a work of separation of 4.03 J/m² for this one", "XeF₃ ends, before relaxing and in one cell of its face, in F₂, F₄ at 0.8 Å, Xe₄ at 1.6 Å, F₄ at 2.4 Å", "Mo₂N ends, before relaxing and in one cell of its face, in Mo₂N, Mo₂N at 2.1 Å"], "other_endings": [], "bonding": "shortest distance across 1.87 Å (Mo–F, the film's atom first); contacts within 1.17 times their covalent radii and 0.7 Å of both atoms' shortest: Mo–F 8.2 per nm² at 1.87–1.92 Å, Mo–Xe 2.7 per nm² at 2.91–2.92 Å", "structure": {"cell_A": [[8.599, 0.0, 0.0], [-4.224, 8.49, 0.0], [0.0, 0.0, 44.8]], "symbols": "F F F F F F Xe Xe Xe Xe F F F F F F F F F F F F Xe Xe Xe Xe F F F F F F F F F F F F Xe Xe Xe Xe F F F F F F F F F F F F Xe Xe Xe Xe F F F F F F F F F F F F Xe Xe Xe Xe F F F F F F Mo N Mo Mo N Mo Mo N Mo Mo N Mo Mo N Mo Mo N Mo Mo N Mo Mo N Mo Mo N Mo Mo N Mo Mo N Mo Mo N Mo Mo N Mo Mo N Mo Mo N Mo Mo N Mo Mo N Mo Mo N Mo Mo N Mo Mo N Mo Mo N Mo Mo N Mo Mo N Mo Mo N Mo", "substrate_atoms": 80, "positions_from_the_learned_potential_A": [[3.62, 5.15, 6.65], [3.43, 0.89, 6.78], [5.8, 2.2, 7.44], [1.17, 6.41, 7.47], [-0.32, 3.97, 7.65], [3.19, 8.12, 7.74], [4.62, 0.91, 8.35], [2.49, 5.15, 8.26], [0.32, 0.87, 8.31], [-1.78, 5.14, 8.42], [1.82, 2.1, 8.88], [5.34, 6.3, 9.17], [3.79, 3.9, 9.09], [-0.79, 8.08, 9.22], [5.87, 0.89, 9.89], [1.38, 5.13, 9.9], [-0.78, 2.97, 10.65], [3.25, 7.24, 10.72], [-2.92, 8.44, 11.38], [5.33, 4.1, 11.43], [3.8, 1.7, 11.42], [-1.23, 5.86, 11.55], [4.52, 7.09, 12.23], [6.64, 2.84, 12.23], [0.22, 7.09, 12.23], [2.34, 2.84, 12.23], [1.69, 8.3, 12.91], [0.87, 3.99, 13.02], [-0.66, 1.6, 13.04], [3.35, 5.74, 13.07], [-2.77, 6.92, 13.7], [5.46, 2.69, 13.81], [3.43, 0.63, 14.46], [-1.16, 4.9, 14.56], [1.32, 6.07, 15.2], [0.96, 1.72, 15.23], [3.8, 7.82, 15.25], [2.98, 3.51, 15.36], [0.15, 4.73, 16.03], [2.26, 0.48, 16.03], [4.45, 4.73, 16.03], [6.56, 0.48, 16.03], [-2.68, 5.94, 16.71], [5.09, 1.63, 16.82], [-0.66, 7.73, 16.84], [-1.02, 3.38, 16.87], [1.46, 4.55, 17.5], [1.09, 0.33, 17.61], [3.43, 6.76, 18.26], [3.07, 2.53, 18.37], [5.55, 3.71, 19.0], [0.96, 7.85, 19.03], [-0.57, 5.46, 19.05], [7.21, 1.15, 19.16], [4.37, 2.36, 19.84], [2.26, 6.61, 19.84], [0.07, 2.36, 19.84], [-2.04, 6.61, 19.84], [1.53, 3.56, 20.59], [-3.51, 7.78, 20.6], [3.57, 5.34, 20.63], [3.14, 1.05, 20.64], [5.6, 1.93, 21.37], [1.07, 6.56, 21.4], [-0.39, 4.8, 22.87], [2.7, 6.31, 23.66], [-0.24, 1.54, 23.08], [5.77, 4.48, 21.85], [4.71, 3.5, 23.98], [-2.53, 6.44, 23.33], [3.39, 8.16, 23.33], [6.53, 4.14, 23.61], [-2.04, 8.05, 25.43], [2.04, 3.68, 25.34], [4.51, 1.56, 26.23], [-0.13, 5.77, 26.22], [6.5, 3.69, 26.27], [2.2, 7.81, 26.3], [-0.29, 1.54, 26.23], [4.36, 5.79, 26.21], [0.17, 3.69, 37.87], [-0.05, 1.57, 38.15], [2.18, 5.81, 37.82], [6.5, 3.69, 36.11], [0.01, 3.68, 35.88], [0.0, 5.8, 35.99], [6.49, 1.56, 34.17], [6.47, 3.68, 33.98], [0.03, 3.69, 33.82], [0.01, 1.56, 32.24], [6.46, 1.57, 32.06], [2.16, 3.7, 31.92], [0.03, 3.69, 30.08], [-0.01, 1.56, 30.22], [2.18, 5.82, 29.9], [6.49, 3.71, 28.18], [0.06, 3.66, 28.02], [-0.03, 5.78, 28.1], [4.47, 3.69, 37.87], [4.25, 1.57, 38.15], [-2.12, 5.81, 37.82], [2.2, 3.69, 36.11], [4.31, 3.68, 35.88], [4.3, 5.8, 35.99], [2.19, 1.56, 34.17], [2.17, 3.68, 33.98], [4.33, 3.69, 33.82], [4.31, 1.56, 32.24], [2.16, 1.57, 32.07], [6.46, 3.69, 31.9], [4.34, 3.69, 30.06], [4.29, 1.56, 30.21], [-2.12, 5.79, 29.9], [2.18, 3.68, 28.22], [4.32, 3.67, 28.0], [4.3, 5.79, 28.08], [0.21, 7.94, 37.87], [-0.01, 5.81, 38.15], [6.44, 1.56, 37.82], [-2.06, 7.94, 36.11], [0.05, 7.92, 35.88], [4.27, 1.56, 35.99], [-2.07, 5.81, 34.17], [-2.09, 7.93, 33.98], [0.07, 7.93, 33.82], [0.05, 5.81, 32.24], [-2.1, 5.81, 32.07], [2.2, 7.94, 31.9], [0.08, 7.93, 30.08], [0.03, 5.81, 30.22], [6.44, 1.57, 29.9], [-2.07, 8.02, 28.24], [0.06, 7.91, 28.02], [4.26, 1.55, 28.08], [4.51, 7.94, 37.87], [4.29, 5.81, 38.15], [2.14, 1.56, 37.82], [2.24, 7.94, 36.11], [4.35, 7.92, 35.88], [-0.03, 1.56, 35.99], [2.23, 5.81, 34.17], [2.21, 7.93, 33.98], [4.37, 7.93, 33.82], [4.35, 5.81, 32.24], [2.19, 5.82, 32.06], [-2.1, 7.93, 31.91], [4.37, 7.93, 30.08], [4.33, 5.81, 30.21], [2.14, 1.58, 29.91], [2.23, 7.9, 28.17], [4.41, 7.91, 28.01], [-0.06, 1.54, 28.09]], "relaxed_positions_A": [[3.62, 5.15, 6.65], [3.43, 0.89, 6.78], [5.8, 2.2, 7.44], [1.17, 6.41, 7.47], [-0.32, 3.97, 7.65], [3.19, 8.12, 7.74], [4.62, 0.91, 8.35], [2.49, 5.15, 8.26], [0.32, 0.87, 8.31], [-1.78, 5.14, 8.42], [1.82, 2.1, 8.88], [5.34, 6.3, 9.17], [3.79, 3.9, 9.09], [-0.79, 8.08, 9.22], [5.87, 0.89, 9.89], [1.38, 5.13, 9.9], [-0.78, 2.97, 10.65], [3.25, 7.24, 10.72], [-2.92, 8.44, 11.38], [5.33, 4.1, 11.43], [3.8, 1.7, 11.42], [-1.23, 5.86, 11.55], [4.52, 7.09, 12.23], [6.64, 2.84, 12.23], [0.22, 7.09, 12.23], [2.34, 2.84, 12.23], [1.69, 8.3, 12.91], [0.87, 3.99, 13.02], [-0.66, 1.6, 13.04], [3.35, 5.74, 13.07], [-2.77, 6.92, 13.7], [5.46, 2.69, 13.81], [3.43, 0.63, 14.46], [-1.16, 4.9, 14.56], [1.32, 6.07, 15.2], [0.96, 1.72, 15.23], [3.8, 7.82, 15.25], [2.98, 3.51, 15.36], [0.15, 4.73, 16.03], [2.26, 0.48, 16.03], [4.45, 4.73, 16.03], [6.56, 0.48, 16.03], [-2.68, 5.94, 16.71], [5.09, 1.63, 16.82], [-0.66, 7.73, 16.84], [-1.02, 3.38, 16.87], [1.46, 4.55, 17.5], [1.09, 0.33, 17.61], [3.43, 6.76, 18.26], [3.07, 2.53, 18.37], [5.55, 3.71, 19.0], [0.96, 7.85, 19.03], [-0.57, 5.46, 19.05], [7.21, 1.15, 19.16], [4.37, 2.36, 19.84], [2.26, 6.61, 19.84], [0.07, 2.36, 19.84], [-2.04, 6.61, 19.84], [1.51, 3.59, 20.53], [-3.51, 7.78, 20.57], [3.56, 5.4, 20.68], [3.14, 1.06, 20.63], [5.56, 1.95, 21.36], [1.06, 6.54, 21.37], [-0.11, 5.24, 23.47], [2.65, 6.4, 23.8], [-0.3, 1.6, 23.09], [6.81, 4.26, 21.85], [4.95, 3.81, 23.67], [-2.69, 6.19, 22.86], [3.32, 8.24, 23.41], [6.76, 4.47, 23.79], [-1.92, 8.08, 25.29], [2.22, 3.7, 25.29], [4.58, 1.58, 26.18], [-0.01, 5.78, 26.17], [6.55, 3.65, 26.28], [2.27, 7.85, 26.31], [-0.09, 1.57, 26.17], [4.54, 5.81, 26.16], [0.24, 3.7, 37.84], [0.02, 1.57, 38.12], [2.25, 5.82, 37.78], [6.57, 3.7, 36.08], [0.08, 3.68, 35.85], [0.07, 5.81, 35.96], [6.56, 1.57, 34.14], [6.54, 3.69, 33.95], [0.1, 3.7, 33.79], [0.08, 1.57, 32.17], [6.52, 1.58, 32.01], [2.24, 3.7, 31.89], [0.11, 3.7, 30.08], [0.08, 1.58, 30.13], [2.26, 5.81, 29.84], [6.55, 3.69, 28.2], [0.11, 3.68, 28.02], [0.09, 5.8, 28.04], [4.54, 3.7, 37.84], [4.32, 1.57, 38.12], [-2.05, 5.82, 37.78], [2.27, 3.7, 36.08], [4.38, 3.68, 35.85], [4.37, 5.81, 35.96], [2.26, 1.57, 34.14], [2.24, 3.69, 33.95], [4.4, 3.7, 33.79], [4.37, 1.57, 32.17], [2.22, 1.57, 32.02], [6.54, 3.69, 31.89], [4.39, 3.7, 30.07], [4.38, 1.57, 30.13], [-2.04, 5.82, 29.85], [2.25, 3.68, 28.2], [4.39, 3.69, 28.01], [4.44, 5.81, 28.03], [0.28, 7.95, 37.84], [0.06, 5.82, 38.12], [6.51, 1.57, 37.78], [-1.99, 7.94, 36.08], [0.12, 7.93, 35.85], [4.34, 1.57, 35.96], [-2.01, 5.82, 34.14], [-2.02, 7.93, 33.95], [0.14, 7.94, 33.79], [0.12, 5.82, 32.17], [-2.04, 5.82, 32.01], [2.28, 7.94, 31.89], [0.13, 7.93, 30.08], [0.12, 5.82, 30.14], [6.52, 1.57, 29.85], [-2.01, 7.98, 28.21], [0.12, 7.93, 28.02], [4.39, 1.57, 28.03], [4.58, 7.95, 37.84], [4.36, 5.82, 38.12], [2.21, 1.57, 37.78], [2.31, 7.94, 36.08], [4.42, 7.93, 35.85], [0.04, 1.57, 35.96], [2.29, 5.82, 34.14], [2.28, 7.93, 33.95], [4.44, 7.94, 33.79], [4.41, 5.82, 32.17], [2.26, 5.82, 32.01], [-2.02, 7.93, 31.89], [4.44, 7.94, 30.07], [4.41, 5.82, 30.13], [2.22, 1.58, 29.87], [2.28, 7.92, 28.19], [4.45, 7.93, 28.0], [0.07, 1.55, 28.03]], "largest_force_eV_per_A": 0.193}, "notes_on_the_results": {"warnings": ["The joined cell has rearranged, moving an atom of F in XeF₃ by 2.8 Å, and another search could end elsewhere.", "The crystals have begun to react or mix, and the values include that. These atoms have lost at least half of their shortest bonds to their own crystal, and are bonded to the other: 2 Xe of XeF₃ (from F to Mo) and 6 F of XeF₃ (from Xe to Mo).", "XeF₃ relaxed to a volume 11% under that of the measured structure from which it started.", "This crystal is an adduct of XeF₂ and XeF₄ molecules, and has no trivalent xenon."]}, "run_times": ["structure search with the learned potential PET-MAD and D3 (152 atoms): 592 s on 16 vCPUs (AMD EPYC).", "r²SCAN+rVV10 potentials and edges of a bulk crystal in our DFT code (16 atoms): 9 s on 16 vCPUs (AMD EPYC).", "HSE06 band edges of a bulk crystal in our DFT code (16 atoms): 10 s on 16 vCPUs (AMD EPYC).", "r²SCAN+rVV10 relaxation of a slab in our DFT code, 3 runs (72 to 152 atoms): 116 to 996 s each on 16 vCPUs (AMD EPYC).", "r²SCAN+rVV10 single point of a slab in our DFT code, 3 runs (72 to 152 atoms): 52 to 257 s each on 16 vCPUs (AMD EPYC, Intel Xeon)."]}